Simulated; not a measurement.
{"formula": "HfTi2Ru3", "space_group": "P4/mmm", "property": "relaxed structure and formation energy", "method": {"name": "r²SCAN", "program": "dft", "known_error": "On alloys and other crystals with few anions or none in our tests, it missed measured formation enthalpies by 0.05 eV per atom and volumes by 1.5% on average. Its competing phases and elements may have used any of our builds. Put on one zero, their energies agreed within 0.13 meV per atom in nine of ten, but about one magnetic run in fifty ended in another state."}, "notes": ["A learned potential took the relaxation's first steps, and DFT finished it. No distortion of lower symmetry was looked for, except any that an order of spins or orbitals brings, so the crystal may be unstable against one.", "The values with spin–orbit coupling rest on a further run, with no atom moved. All the others leave it out.", "The hull is built from a list of measured and predicted phases of these elements, in the same method. Most of those were relaxed by a learned potential and then loosely by DFT, which in a few left the potential's cell as it was.", "In our tests the cohesive energies of 22 transition metals missed by 0.4 eV per atom on average, and a compound carries its elements' errors in proportion.", "The states at the Fermi level are averaged over about 0.1 eV.", "A label such as Ru1 counts that element's sites, in the structure's order.", "The formation energy is relative to hcp Hf, ω-Ti (lower in r²SCAN than its usual form) and hcp Ru.", "Our list of phases has no other structure of this formula, so none was compared."], "structure": {"cell": {"a": 3.123, "c": 9.375}, "sites": [["Hf", "1a", 0, 0, 0], ["Ti", "2g", 0, 0, 0.3381], ["Ru", "1d", 0.5, 0.5, 0.5], ["Ru", "2h", 0.5, 0.5, 0.177]], "relaxed_in": "r²SCAN", "before_relaxation": {"source": "a calculated one from the Alexandria database", "space_group": "P4/mmm", "cell": {"a": 3.13, "c": 9.461}, "sites": [["Hf", "1a", 0, 0, 0], ["Ti", "2g", 0, 0, 0.3383], ["Ru", "1d", 0.5, 0.5, 0.5], ["Ru", "2h", 0.5, 0.5, 0.1772]]}}, "values": {"formation_energy_eV_per_atom": -0.82, "energy_above_hull_meV_per_atom": 27, "cohesive_energy_eV_per_atom": 6.59, "band_gap_eV": 0.0, "states_at_fermi_level_per_eV_per_atom": 0.22, "unenhanced_sommerfeld_coefficient_mJ_per_K2_per_mol_of_atoms": 0.51, "density_g_per_cm3": 10.49, "volume_Å3_per_atom": 15.24, "magnetic_order": "none", "formation_energy_with_spin_orbit_eV_per_atom": -0.823, "band_gap_with_spin_orbit_eV": 0.0, "states_at_fermi_level_with_spin_orbit_per_eV_per_atom": 0.22, "dimensions_of_bonding": 3, "is_polar": false, "nearest_neighbours_Å": {"Ti–Ru": 2.67, "Hf–Ru": 2.76}, "neighbours": {"Hf": "8 Ru at 2.76 Å, 4 Hf at 3.12 Å and 2 Ti at 3.17 Å", "Ti": "8 Ru (4 at 2.67 and 4 at 2.68 Å), 5 Ti (1 at 3.04 and 4 at 3.12 Å) and 1 Hf at 3.17 Å", "Ru1": "8 Ti at 2.68 Å and 6 Ru (2 at 3.03 and 4 at 3.12 Å)", "Ru2": "4 Ti at 2.67 Å, 4 Hf at 2.76 Å and 5 Ru (1 at 3.03 and 4 at 3.12 Å)"}, "lowest_mixture_of_other_formulas": [{"formula": "TiRu", "space_group": "Pm-3m", "share_of_atoms": 0.667, "formation_energy_eV_per_atom": -0.839, "structure_is_from": "the Materials Project"}, {"formula": "HfRu", "space_group": "Pm-3m", "share_of_atoms": 0.333, "formation_energy_eV_per_atom": -0.864, "structure_is_from": "the Materials Project"}], "energy_above_that_mixture_meV_per_atom": 27}, "notes_on_the_results": {"notes": ["No lower state came from starting with parallel spins.", "Its electrons could fill whole bands, but these overlap the next by at least 1.41 eV."]}, "run_times": {"relaxation_and_ground_state": ["The learned potential PET-MAD, first guess at the structure, which DFT may not use (6 atoms): 16 s on 4 vCPUs (AMD EPYC).", "r²SCAN single point, 5 runs (6 atoms): from 7 s (384 k-points, light settings) to 16 s (384 k-points, spin-polarised, light settings) on 4 vCPUs (AMD EPYC), summing to 59 s.", "r²SCAN relaxation (6 atoms, 392 k-points, 6 steps): 19 s on 4 vCPUs (AMD EPYC).", "r²SCAN single point with band energies (6 atoms, 486 k-points, bands at 234 k-points): 16 s on 4 vCPUs (AMD EPYC).", "r²SCAN single point with density of states (6 atoms, 243 k-points, 1,944-point k-mesh for the density of states): 13 s on 4 vCPUs (AMD EPYC).", "r²SCAN+SOC single point with density of states (6 atoms, 243 k-points, 1,944-point k-mesh for the density of states): 17 s on 16 vCPUs (AMD EPYC).", "Together these used 13 vCPU-minutes."]}}